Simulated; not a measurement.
{"formula": "MgH4S2I2", "space_group": "Cmm2", "property": "relaxed structure and formation energy", "method": {"name": "r²SCAN+rVV10", "program": "dft", "known_error": "On molecular and organic crystals with hydrogen in our tests, none with a Hubbard U, it put 14 formation energies 0.1 eV per atom below their measured enthalpies, and made volumes 5% too small, on average. Its competing phases and elements may have used any of our builds. Put on one zero, their energies agreed within 0.13 meV per atom in nine of ten, but about one magnetic run in fifty ended in another state."}, "notes": ["The values with spin–orbit coupling rest on a further run, with no atom moved. All the others leave it out.", "The hull is built from a list of measured and predicted phases of these elements, in the same method. Most of those were relaxed by a learned potential and then loosely by DFT, which in a few left the potential's cell as it was.", "The formation energy leaves out zero-point energy, which matters with so much hydrogen.", "The gap in r²SCAN+rVV10 is typically 20 to 30% too narrow, by our tests.", "With spin–orbit coupling a gap in r²SCAN+rVV10 is usually too narrow, so it needn't be nearer the real one than the gap without."], "structure": {"cell": {"a": 9.049, "b": 10.057, "c": 4.113}, "sites": [["Mg", "2a", 0, 0, 0], ["H", "8f", 0.1732, 0.4024, 0.1466], ["S", "4d", 0.2891, 0, 0.9356], ["I", "4e", 0, 0.2041, 0.4909]], "relaxed_in": "r²SCAN+rVV10", "before_relaxation": {"source": "a guess, made by putting other elements into another crystal's structure, and relaxing or resizing it with learned potentials", "space_group": "P1", "cell": {"a": 4.12, "b": 7.062, "c": 7.078, "alpha": 95.48, "beta": 91.47, "gamma": 91.92}, "sites": [["Mg", "1a", 0, 0, 0], ["H", "1a", 0.8302, 0.7965, 0.3836], ["H", "1a", 0.8415, 0.3797, 0.8068], ["H", "1a", 0.8603, 0.1802, 0.5984], ["H", "1a", 0.8751, 0.6042, 0.1762], ["S", "1a", 0.0571, 0.2527, 0.743], ["S", "1a", 0.0602, 0.7507, 0.2581], ["I", "1a", 0.4923, 0.7788, 0.7894], ["I", "1a", 0.5281, 0.2238, 0.2121]]}}, "values": {"formation_energy_eV_per_atom": -0.548, "energy_above_hull_meV_per_atom": 0, "cohesive_energy_eV_per_atom": 2.79, "band_gap_eV": 4.24, "gap_is_direct": false, "least_direct_gap_eV": 4.3, "density_g_per_cm3": 3.07, "volume_Å3_per_atom": 20.8, "magnetic_order": "none", "formation_energy_with_spin_orbit_eV_per_atom": -0.542, "band_gap_with_spin_orbit_eV": 4.07, "least_direct_gap_with_spin_orbit_eV": 4.14, "dimensions_of_bonding": 1, "is_polar": true, "nearest_neighbours_Å": {"H–S": 1.35, "Mg–S": 2.63, "Mg–I": 2.88}, "neighbours": {"Mg": "2 S at 2.63 Å and 4 I (2 at 2.88 and 2 at 2.93 Å) [MgS₂I₄ octahedron, angles 86 to 94°]", "H": "1 S at 1.35 Å, facing 1 I at 2.91 Å (S–H···I 161°)", "S": "2 H at 1.35 Å (93° apart) and 1 Mg at 2.63 Å", "I": "2 Mg at 2.88 and 2.93 Å (90° apart)"}, "lowest_mixture_of_other_formulas": [{"formula": "H2S", "space_group": "Pbcm", "share_of_atoms": 0.667, "formation_energy_eV_per_atom": -0.175, "structure_is_from": "the Materials Project"}, {"formula": "MgI2", "space_group": "P-3m1", "share_of_atoms": 0.333, "formation_energy_eV_per_atom": -1.223, "structure_is_from": "the Materials Project"}], "energy_above_that_mixture_meV_per_atom": -23}, "notes_on_the_results": {"notes": ["DFT reaches this structure both by itself and after a learned potential has taken the relaxation's first steps. No distortion of lower symmetry was looked for, except any that an order of spins or orbitals brings, so the crystal may be unstable against one.", "The crystal's relaxation began in space group P1 with 9 atoms in the primitive cell, and ended within 0.03 Å of the higher symmetry of space group Cmm2.", "Through its 2 S and 4 I, Mg shares edges with 2 Mg.", "The strongest bonds, judged by their lengths, form chains, and the shortest contact between those is H–I at 2.91 Å. Between atoms other than H it is S–S at 3.82 Å.", "The formation energy is relative to hcp Mg, H₂ molecules, orthorhombic S₈ and solid I₂.", "No other structure of this formula was found to lie lower.", "No moments survive from a start with parallel spins.", "The band gap is indirect, from Γ to a point near k = (0, 0.81, 0.5). The least direct gap lies at Γ. Here k is in the reciprocal axes of the conventional cell."]}, "run_times": {"relaxation_and_ground_state": ["The learned potential PET-MAD, first guess at the structure, which DFT may not use (9 atoms): 14 s on 4 vCPUs (AMD EPYC).", "r²SCAN+rVV10 single point, 3 runs (9 atoms): from 7 s (36 k-points) to 23 s (48 k-points, spin-polarised) on 4 vCPUs, summing to 48 s.", "r²SCAN+rVV10 relaxation, 5 runs (9 atoms): from 6 s (36 k-points, 3 steps) to 10 s (192 k-points, 2 steps) on 16 vCPUs (AMD EPYC), summing to 42 s.", "r²SCAN+rVV10 single point with band energies (9 atoms, 54 k-points, bands at 187 k-points): 9 s on 16 vCPUs (AMD EPYC).", "r²SCAN+rVV10 single point with band energies, 2 runs (9 atoms, 54 k-points): 10 s (bands at 36 k-points) and 10 s (bands at 30 k-points) on 4 vCPUs (AMD EPYC).", "r²SCAN+rVV10+SOC single point with band energies, 2 runs (9 atoms, 36 k-points): 9 s (with a search for the band edges over many further k-points) and 10 s (bands at 14 k-points) on 16 vCPUs (AMD EPYC).", "Together these used 24 vCPU-minutes."]}}